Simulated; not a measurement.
{"series": "F on O's site in Al2O3, at each charge, as a scatterer of heat", "what_changes": "the charge", "about": "These values are gathered from the members' own records, and the series may have further members that aren't given here. A pair of members is compared in the methods that have both. The methods disagree on it if two put it in opposite orders, each by more than any stated margin, and it's otherwise too close to tell if one is within that margin. Signs are counted likewise. A percentage is null where the mean size is within the margin. Agreement between methods doesn't show that they're right.", "quantities": [{"quantity": "the thermal resistivity that 1e20 defects per cm³ add at 300 K, in m K/kW", "methods_and_checks": ["Each value is from VASP's force constants in that method, our T-matrix for one defect, and phono3py's Boltzmann equation, with our own sum over the three lowest branches. HSE06 and PBEsol take part of their force constants from r²SCAN, so the three aren't independent. Scattering by free carriers is left out, and for dopants that give them the measured added resistivity is typically four times r²SCAN's. For other impurities r²SCAN's is typically off by a factor of 1.6, either way. Both missed our pass mark of 1.5. Defects nearly always lower the conductivity, so the tally of signs says little here."], "members": [{"member": "a charge of +1", "r²SCAN": 1.84, "HSE06": 1.82, "PBEsol": 1.87}, {"member": "a charge of −1", "note": "In r²SCAN the guest has moved 1.1 Å off the site of the O that it replaces, so it isn't a plain substitution, and is more like an interstitial beside a vacancy.", "r²SCAN": 13.1, "HSE06": 13.6, "PBEsol": 13.8}], "agreement": {"all methods": {"on_each_member's_sign": {"agree": 2, "disagree": 0}, "on_each_pair's_order": {"agree": 1, "disagree": 0}}, "HSE06 against r²SCAN": {"on_each_member's_sign": {"agree": 2, "disagree": 0}, "on_each_pair's_order": {"agree": 1, "disagree": 0}, "mean_difference": 0.24, "mean_absolute_difference_as_percent_of_the_mean_size": 3.5, "mean_absolute_difference_in_changes_between_members_as_percent_of_their_mean_size": 4.6}, "PBEsol against r²SCAN": {"on_each_member's_sign": {"agree": 2, "disagree": 0}, "on_each_pair's_order": {"agree": 1, "disagree": 0}, "mean_difference": 0.365, "mean_absolute_difference_as_percent_of_the_mean_size": 4.9, "mean_absolute_difference_in_changes_between_members_as_percent_of_their_mean_size": 6.0}}}, {"quantity": "the fall in the conductivity, as a mean over directions, at 300 K with 1e20 defects per cm³, in per cent", "methods_and_checks": ["Each value is from VASP's force constants in that method, our T-matrix for one defect, and phono3py's Boltzmann equation, with our own sum over the three lowest branches. HSE06 and PBEsol take part of their force constants from r²SCAN, so the three aren't independent. Scattering by free carriers is left out, and for dopants that give them the measured added resistivity is typically four times r²SCAN's. For other impurities r²SCAN's is typically off by a factor of 1.6, either way. Both missed our pass mark of 1.5. Defects nearly always lower the conductivity, so the tally of signs says little here."], "members": [{"member": "a charge of +1", "r²SCAN": 6.7, "HSE06": 6.3, "PBEsol": 6.3}, {"member": "a charge of −1", "note": "In r²SCAN the guest has moved 1.1 Å off the site of the O that it replaces, so it isn't a plain substitution, and is more like an interstitial beside a vacancy.", "r²SCAN": 33.7, "HSE06": 33.2, "PBEsol": 33.1}], "agreement": {"margin": 1.0, "all methods": {"on_each_member's_sign": {"agree": 2, "disagree": 0}, "on_each_pair's_order": {"agree": 1, "disagree": 0}}, "HSE06 against r²SCAN": {"on_each_member's_sign": {"agree": 2, "disagree": 0}, "on_each_pair's_order": {"agree": 1, "disagree": 0}, "mean_difference": -0.45, "mean_absolute_difference_as_percent_of_the_mean_size": 2.2, "mean_absolute_difference_in_changes_between_members_as_percent_of_their_mean_size": 0.4}, "PBEsol against r²SCAN": {"on_each_member's_sign": {"agree": 2, "disagree": 0}, "on_each_pair's_order": {"agree": 1, "disagree": 0}, "mean_difference": -0.5, "mean_absolute_difference_as_percent_of_the_mean_size": 2.5, "mean_absolute_difference_in_changes_between_members_as_percent_of_their_mean_size": 0.7}}}, {"quantity": "the guest's mean stiffness against being moved alone, as a change in per cent from that of the atom that it replaces", "methods_and_checks": ["Each value is from VASP's force constants in that method, our T-matrix for one defect, and phono3py's Boltzmann equation, with our own sum over the three lowest branches. HSE06 and PBEsol take part of their force constants from r²SCAN, so the three aren't independent. Scattering by free carriers is left out, and for dopants that give them the measured added resistivity is typically four times r²SCAN's. For other impurities r²SCAN's is typically off by a factor of 1.6, either way. Both missed our pass mark of 1.5."], "members": [{"member": "a charge of +1", "r²SCAN": -51.0, "HSE06": -51.0, "PBEsol": -51.0}, {"member": "a charge of −1", "note": "In r²SCAN the guest has moved 1.1 Å off the site of the O that it replaces, so it isn't a plain substitution, and is more like an interstitial beside a vacancy.", "r²SCAN": -30.0, "HSE06": -31.0, "PBEsol": -34.0}], "agreement": {"margin": 2.0, "all methods": {"on_each_member's_sign": {"agree": 2, "disagree": 0}, "on_each_pair's_order": {"agree": 1, "disagree": 0}}, "HSE06 against r²SCAN": {"on_each_member's_sign": {"agree": 2, "disagree": 0}, "on_each_pair's_order": {"agree": 1, "disagree": 0}, "mean_difference": -0.5, "mean_absolute_difference_as_percent_of_the_mean_size": 1.2, "mean_absolute_difference_in_changes_between_members_as_percent_of_their_mean_size": 4.8}, "PBEsol against r²SCAN": {"on_each_member's_sign": {"agree": 2, "disagree": 0}, "on_each_pair's_order": {"agree": 1, "disagree": 0}, "mean_difference": -2.0, "mean_absolute_difference_as_percent_of_the_mean_size": 4.9, "mean_absolute_difference_in_changes_between_members_as_percent_of_their_mean_size": 19.0}}}]}